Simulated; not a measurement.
{"formula": "MgPd2Zn2", "space_group": "C2/m", "property": "relaxed structure and formation energy", "method": {"name": "r²SCAN", "program": "dft", "known_error": "On alloys and other crystals with few anions or none in our tests, it missed measured formation enthalpies by 0.05 eV per atom and volumes by 1.5% on average. Its competing phases and elements may have used any of our builds. Put on one zero, their energies agreed within 0.13 meV per atom in nine of ten, but about one magnetic run in fifty ended in another state."}, "notes": ["A learned potential took the relaxation's first steps, and DFT finished it. No distortion of lower symmetry was looked for, except any that an order of spins or orbitals brings, so the crystal may be unstable against one.", "The hull is built from a list of measured and predicted phases of these elements, in the same method. Most of those were relaxed by a learned potential and then loosely by DFT, which in a few left the potential's cell as it was.", "In our tests the cohesive energies of 22 transition metals missed by 0.4 eV per atom on average, and a compound carries its elements' errors in proportion.", "The states at the Fermi level are averaged over about 0.1 eV.", "The formation energy is relative to hcp Mg, fcc Pd (ferromagnetic in r²SCAN, unlike the real metal; the moments lower that metal by about 10 meV per Pd atom) and hcp Zn.", "Our list of phases has no other structure of this formula, so none was compared."], "structure": {"cell": {"a": 7.481, "b": 4.246, "c": 5.329, "beta": 119.44}, "sites": [["Mg", "2a", 0, 0, 0], ["Pd", "4i", 0.4036, 0, 0.1993], ["Zn", "4i", 0.203, 0, 0.6186]], "relaxed_in": "r²SCAN", "before_relaxation": {"source": "a calculated one from the Alexandria database", "space_group": "C2/m", "cell": {"a": 8.105, "b": 4.061, "c": 5.842, "beta": 127.41}, "sites": [["Mg", "2a", 0, 0, 0], ["Pd", "4i", 0.4142, 0, 0.2039], ["Zn", "4i", 0.196, 0, 0.6158]]}}, "values": {"formation_energy_eV_per_atom": -0.517, "energy_above_hull_meV_per_atom": 54, "cohesive_energy_eV_per_atom": 3.09, "band_gap_eV": 0.0, "states_at_fermi_level_per_eV_per_atom": 0.23, "unenhanced_sommerfeld_coefficient_mJ_per_K2_per_mol_of_atoms": 0.53, "density_g_per_cm3": 8.29, "volume_Å3_per_atom": 14.74, "magnetic_order": "none", "dimensions_of_bonding": 3, "is_polar": false, "nearest_neighbours_Å": {"Pd–Zn": 2.61, "Mg–Pd": 2.63}, "neighbours": {"Mg": "6 Pd (4 at 2.63 and 2 at 2.66 Å) and 8 Zn (2 at 2.87, 4 at 3.02 and 2 at 3.08 Å)", "Pd": "6 Zn (4 at 2.61 to 2.70 and 2 at 3.10 Å), 3 Mg (2 at 2.63 and 1 at 2.66 Å) and 4 Pd (1 at 2.79, 2 at 3.08 and 1 at 3.10 Å)", "Zn": "6 Pd (4 at 2.61 to 2.70 and 2 at 3.10 Å), 3 Zn (1 at 2.66 and 2 at 2.73 Å) and 4 Mg (1 at 2.87, 2 at 3.02 and 1 at 3.08 Å)"}, "lowest_mixture_of_other_formulas": [{"formula": "MgPd4Zn3", "space_group": "P4/mmm", "share_of_atoms": 0.6, "formation_energy_eV_per_atom": -0.634, "structure_is_from": "Alexandria"}, {"formula": "Mg2PdZn3", "space_group": "R-3m", "share_of_atoms": 0.3, "formation_energy_eV_per_atom": -0.409, "structure_is_from": "Alexandria"}, {"formula": "MgPd2Zn", "space_group": "P4/mmm", "share_of_atoms": 0.1, "formation_energy_eV_per_atom": -0.67, "structure_is_from": "OQMD"}], "energy_above_that_mixture_meV_per_atom": 54}, "notes_on_the_results": {"notes": ["No lower state came from starting with parallel spins."]}, "run_times": {"relaxation_and_ground_state": ["The learned potential PET-MAD, first guess at the structure, which DFT may not use (5 atoms): 13 s on 4 vCPUs (AMD EPYC).", "r²SCAN single point, 5 runs (5 atoms): from 7 s (144 k-points, spin-polarised) to 19 s (1,296 k-points) on 4 vCPUs (AMD EPYC), summing to 58 s.", "r²SCAN relaxation, 2 runs (5 atoms): 9 s (567 k-points, 5 steps) and 36 s (1,296 k-points, 15 steps) on 16 vCPUs (AMD EPYC).", "r²SCAN single point with band energies (5 atoms, 600 k-points, bands at 826 k-points): 8 s on 16 vCPUs (AMD EPYC).", "Together these used 19 vCPU-minutes."]}}